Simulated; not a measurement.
{"formula": "BiZnO2F", "space_group": "P2_1/m", "property": "refractive index and optical absorption", "method": {"name": "r²SCAN+rVV10 by independent particles, moved to HSE06's gap, without excitons, local fields, phonons or spin–orbit coupling", "program": "dft", "known_error": "In our tests on 54 crystals with direct gaps over 1.2 eV, it missed the refractive index measured below the gap by 3% on average, while Abbe numbers were about a quarter too high, and absorption near the edge was often only half the measured."}, "notes": ["If p, d or f levels of Bi form a band edge, spin–orbit coupling mixes them, which can brighten a weak or forbidden transition, though not one that parity forbids, and can shrink the spread between polarisations.", "The onsets share the error of HSE06's gap. In our tests on 56 compounds of Tl, Pb or Bi, HSE06 without spin–orbit coupling missed the measured gap by 0.5 eV on average, and was usually too wide.", "Coordinates of k are in the reciprocal axes of the conventional cell.", "The remaining notes are on the crystal's structure and ground state.", "Without spin–orbit coupling, a wide gap in r²SCAN+rVV10 of an oxide of Bi is typically within about 10% of the measured edge of absorption.", "With spin–orbit coupling a gap in r²SCAN+rVV10 is usually too narrow, so it needn't be nearer the real one than the gap without."], "caution": "Some of these results are doubtful; see the notes after them.", "structure": {"cell": {"a": 4.921, "b": 3.959, "c": 7.356, "beta": 87.54}, "sites": [["Bi", "2e", 0.2444, 0.25, 0.3579], ["Zn", "2e", 0.1312, 0.25, 0.8741], ["O", "2e", 0.9728, 0.25, 0.6133], ["O", "2e", 0.9922, 0.25, 0.1354], ["F", "2e", 0.52, 0.25, 0.8265]], "relaxed_in": "r²SCAN+rVV10", "starting_structure": "a calculated one from the Open Quantum Materials Database"}, "values": {"refractive_index_at_long_wavelengths": 2.03, "electronic_permittivity": 4.11, "refractive_index_at_589_nm": 2.08, "refractive_index_at_589_nm_by_polarisation": {"at 24° from a": 2.0, "along b": 2.11, "at 22° from c": 2.14}, "birefringence_at_long_wavelengths": 0.122, "birefringence_at_589_nm": 0.141, "abbe_number": 25, "onset_of_direct_absorption_at_1_per_μm_eV": 4.69, "onset_above_band_gap_eV": 0.27, "onset_of_direct_absorption_at_10_per_μm_eV": 4.83, "direct_absorption_at_589_nm_per_μm": 0, "efficiency_of_an_ideal_solar_cell_0.5_μm_thick_by_direct_absorption_percent": 0.0}, "ground_state": {"method": "r²SCAN+rVV10", "program": "dft", "energy_above_hull_meV_per_atom": 73, "magnetic_order": "none"}, "notes_on_the_results": {"notes": ["Every transition is moved up by 0.91 eV, which makes the least direct gap 4.69 eV, as in HSE06. The band gap in HSE06 is 4.42 eV, and without phonons nothing is absorbed between the two.", "The transition across r²SCAN+rVV10's least direct gap, at a point near k = (0.12, 0.34, −0.48), is weak: its Kane energy 2|p|²/m is 0.57 eV, as a mean over polarisations. The first transition at that point whose mean Kane energy is 1 eV or more lies 0.86 eV higher.", "Some polarisation reaches 1 per μm at 4.69 eV, and at 4.80 eV all of them do, a spread of 0.11 eV. The first polarisation lies along b and the last at 41° from a, 90° apart.", "Up to 12 eV, the mean ε₂, smoothed by 0.1 eV, has peaks of 5.8 at 6.1 eV and 5.0 at 8.0 eV.", "Spin–orbit coupling, which is left out, narrows the least direct gap by 0.23 eV, and may move the onsets by as much."]}, "run_times": {"this_property": ["HSE06 single point with band energies (10 atoms, 36 k-points, bands at 11 k-points): 13 s on 16 vCPUs (AMD EPYC).", "r²SCAN+rVV10 single point with independent-particle optics (10 atoms, 120 k-points, 60-point k-mesh for the optics, 77 bands, k·p interpolation between the k-points): 30 s on 4 vCPUs (AMD EPYC).", "r²SCAN+rVV10 single point with independent-particle optics (10 atoms, 120 k-points, 1 k-point for the optics, 19 empty bands): 17 s on 4 vCPUs (AMD EPYC).", "Together these used 6.6 vCPU-minutes."]}}